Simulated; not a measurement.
{"material": "amorphous Ho₂O₃ on monolayer WSe₂", "family": "amorphous insulators on monolayer channels", "design": {"channel": "WSe2", "host": "Ho", "guest": null, "share": 0.4, "nitrogen": 0}, "what": "one periodic stack of partly crystallised Ho₂O₃ and monolayer WSe₂, with two interfaces", "formula": "Ho46W12H8O73Se24", "method": "A stack is periodic, with one perfect trigonal prismatic sheet of 12 formula units between the two faces of a film of the insulator. The film was melted and quenched alone by the learned potential PET-MAD, with every mass set to 25 u, and four hydrogens on each face, which extra anions balance (two H₂O in an oxide). Restraints kept it within 21 Å, the anions apart, and each hydrogen on an anion near its face. That potential, with D3's dispersion, laid the sheet on the film and set the stack's height. Then r²SCAN+rVV10 relaxed its atoms for up to about eight steps at Γ, and r²SCAN at one other k-point lined up the sheet and the film's middle by the potentials at their atoms. The insulator's edges are medians over 6 cells of the glass alone, which PET-MAD quenched and r²SCAN relaxed. They are from PBE0 with 1/ε∞ of exact exchange, in one snapshot of PET-MAD's zero-point and 300 K vibrations. The sheet is cut from the 2H crystal, as r²SCAN+rVV10 relaxes that. Its edges are the free sheet's in HSE06, each moved as spin–orbit coupling moves r²SCAN's. The code is our DFT code, but for the crystal, the spin–orbit shifts and the glass's ε∞, which are VASP's.", "check_against_measurements": {"summary": "This method failed its check, against 20 barriers for holes by photoemission on MoS₂ and WS₂ of one or more layers. A change of insulator was 1.31 eV off (root mean square), where 0.5 was allowed and predicting no change gives 1.28. The values were 1.0 eV off, and the worst, one each of TiO₂ and ZnO, 2.5 eV. Three changes of channel on silica were 0.95 eV off, against 0.57. Six conduction edges by internal photoemission were from 0.4 eV too low to 1.4 eV too high. These figures are from before hydrogen was tethered to the anions in the melt. The channel's gap, which the barrier for electrons subtracts, is unchecked, as are the density, the permittivity and the bonds.", "properties": {}}, "known_limit": "Where our DFT code holds a lanthanide's 4f shell in the core, it uses pslibrary's PAW files with an added f projector. That projector was set by agreement with VASP, so a repeat in VASP isn't wholly independent.", "caveats": ["The barriers rest on the dipoles of the film's faces, which the potential and the assumed amount of hydrogen set, and the standard errors leave that out. The potential feels no long-range field, and nothing keeps a film unpolarised. So a stack's barriers are for the film's middle, between faces whose own can differ by 2 eV. An insulator that is grown on a sheet may meet it quite differently, and its screening of the sheet's gap isn't included.", "A stack has a gap if r²SCAN gives it over 0.3 eV at its one k-point. The others are averaged in, and the mean is unsound if they are the majority.", "The learned potential treated Ho as Y. DFT has Ho with its 4f shell in the core, so the edges leave out any 4f levels.", "By our own rule, a cell is partly crystallised if its cations' strongest Bragg peak is over half a perfect crystal's. Glassy ones have 0.15 to 0.4 of it, and some lie between.", "The hybrid's gaps of these glasses can miss those of real films by about 2 eV either way. Silica's is 9.9 eV against a measured 8.9 (Afanas'ev and Stesmans, 2000).", "The quick quench leaves defects in some films, such as molecules of water, or silicon with under four anions."], "this_stack": {"electron_barrier_ev": 2.819, "hole_barrier_ev": 0.662, "r2scan_gap_at_one_k_point_ev": 1.144}, "mean_of_all_stacks": {"electron_barrier_ev": 2.471, "hole_barrier_ev": 1.01, "percent_with_a_gap": 100.0}, "partly_crystallised": true, "strongest_bragg_peak_of_the_cations": 0.606, "closest_pair_across_without_hydrogen": {"atoms": "Se–O", "angstrom": 2.86}, "hydrogens_on_no_anion": 0, "oxygens_with_two_or_more_hydrogens": 0, "quench_ps": 13.8, "structure_from_learned_potential": {"lattice_angstrom": [[11.424, 0.0, 0.0], [-5.712, 9.894, 0.0], [0.0, 0.0, 24.807]], "sites_fractional": [["W", 0.174, 0.6575, 0.0567], ["Se", 0.8432, 0.3267, 0.9905], ["Se", 0.8406, 0.3247, 0.1254], ["W", 0.342, 0.992, 0.0577], ["Se", 0.0073, 0.6599, 0.9912], ["Se", 0.0095, 0.6579, 0.1252], ["W", 0.179, 0.158, 0.0604], ["Se", 0.843, 0.8247, 0.9915], ["Se", 0.8412, 0.8252, 0.1262], ["W", 0.342, 0.4909, 0.0581], ["Se", 0.0145, 0.159, 0.9948], ["Se", 0.008, 0.1589, 0.1253], ["W", 0.5087, 0.8235, 0.0563], ["Se", 0.1749, 0.4902, 0.9903], ["Se", 0.175, 0.493, 0.1246], ["W", 0.5087, 0.3247, 0.0589], ["Se", 0.1748, 0.9919, 0.9918], ["Se", 0.1769, 0.9897, 0.1267], ["W", 0.6758, 0.6583, 0.0586], ["Se", 0.342, 0.3233, 0.9919], ["Se", 0.3435, 0.3265, 0.1268], ["W", 0.8424, 0.9904, 0.0582], ["Se", 0.5091, 0.6559, 0.9906], ["Se", 0.5083, 0.6585, 0.1246], ["W", 0.6753, 0.1607, 0.0571], ["Se", 0.3416, 0.8251, 0.9898], ["Se", 0.3428, 0.8231, 0.1222], ["W", 0.8419, 0.4919, 0.0583], ["Se", 0.5078, 0.1592, 0.9905], ["Se", 0.5085, 0.1569, 0.1252], ["W", 0.0086, 0.8255, 0.0591], ["Se", 0.6748, 0.4914, 0.9916], ["Se", 0.6756, 0.4912, 0.1258], ["W", 0.0083, 0.3265, 0.0585], ["Se", 0.6767, 0.9926, 0.9904], ["Se", 0.675, 0.9938, 0.1227], ["O", 0.9959, 0.0858, 0.7541], ["O", 0.5495, 0.8667, 0.3366], ["O", 0.4522, 0.184, 0.5001], ["Ho", 0.1311, 0.5994, 0.3122], ["O", 0.4547, 0.6099, 0.5907], ["O", 0.8328, 0.3045, 0.5843], ["O", 0.6842, 0.2275, 0.3844], ["O", 0.8467, 0.6722, 0.7914], ["Ho", 0.7592, 0.4571, 0.4069], ["Ho", 0.3963, 0.7719, 0.63], ["O", 0.0009, 0.5389, 0.8599], ["Ho", 0.7566, 0.4322, 0.6426], ["O", 0.2172, 0.2841, 0.6914], ["O", 0.3078, 0.9062, 0.6224], ["O", 0.8524, 0.9742, 0.3764], ["Ho", 0.8634, 0.6703, 0.3125], ["O", 0.0342, 0.3814, 0.2915], ["Ho", 0.3743, 0.127, 0.6466], ["O", 0.57, 0.0478, 0.5642], ["O", 0.2221, 0.6403, 0.4478], ["Ho", 0.1017, 0.7558, 0.4253], ["O", 0.4239, 0.4283, 0.2737], ["Ho", 0.9337, 0.5381, 0.7694], ["O", 0.6232, 0.8845, 0.6375], ["O", 0.7748, 0.0997, 0.4866], ["O", 0.0457, 0.0898, 0.2548], ["Ho", 0.3518, 0.3992, 0.4017], ["O", 0.1284, 0.7799, 0.5187], ["Ho", 0.0391, 0.3883, 0.6259], ["O", 0.0769, 0.4316, 0.7781], ["O", 0.9574, 0.9656, 0.4763], ["O", 0.2512, 0.7991, 0.355], ["O", 0.4001, 0.1477, 0.7423], ["O", 0.024, 0.8635, 0.357], ["O", 0.6307, 0.219, 0.2516], ["Ho", 0.8218, 0.9575, 0.289], ["O", 0.8602, 0.3815, 0.4718], ["Ho", 0.4055, 0.767, 0.402], ["O", 0.3675, 0.5731, 0.3598], ["O", 0.892, 0.6706, 0.4708], ["Ho", 0.1949, 0.3307, 0.2772], ["O", 0.907, 0.3942, 0.6931], ["Ho", 0.2957, 0.9148, 0.7789], ["O", 0.7223, 0.6227, 0.3832], ["O", 0.5953, 0.2138, 0.6608], ["Ho", 0.5349, 0.0081, 0.2744], ["O", 0.6377, 0.5529, 0.6539], ["O", 0.9461, 0.6183, 0.6147], ["O", 0.601, 0.8107, 0.4449], ["O", 0.403, 0.0881, 0.3201], ["O", 0.0557, 0.7106, 0.2688], ["O", 0.7577, 0.8004, 0.7205], ["O", 0.7367, 0.4487, 0.3116], ["Ho", 0.0266, 0.3567, 0.858], ["Ho", 0.3858, 0.4665, 0.6584], ["Ho", 0.9888, 0.8573, 0.5359], ["Ho", 0.9091, 0.8879, 0.7915], ["O", 0.8158, 0.2521, 0.8146], ["Ho", 0.6125, 0.2064, 0.7529], ["O", 0.5154, 0.0298, 0.8126], ["Ho", 0.6192, 0.899, 0.5229], ["O", 0.9228, 0.1692, 0.6536], ["Ho", 0.8122, 0.3053, 0.3022], ["Ho", 0.0972, 0.8077, 0.6557], ["Ho", 0.1963, 0.9164, 0.3007], ["Ho", 0.608, 0.868, 0.7403], ["O", 0.7034, 0.084, 0.7241], ["O", 0.7126, 0.4294, 0.7398], ["O", 0.3304, 0.9107, 0.2353], ["Ho", 0.5672, 0.5162, 0.5496], ["Ho", 0.3393, 0.9504, 0.5276], ["Ho", 0.9443, 0.5493, 0.5298], ["O", 0.0924, 0.4748, 0.5439], ["O", 0.9661, 0.5719, 0.3701], ["O", 0.1968, 0.0415, 0.5705], ["Ho", 0.6584, 0.5866, 0.7453], ["O", 0.7357, 0.7437, 0.2781], ["Ho", 0.7098, 0.1143, 0.6346], ["Ho", 0.9231, 0.2252, 0.7393], ["O", 0.1981, 0.3047, 0.8386], ["Ho", 0.7297, 0.7705, 0.6308], ["O", 0.4066, 0.3236, 0.5992], ["Ho", 0.264, 0.6095, 0.748], ["O", 0.2797, 0.7321, 0.8236], ["O", 0.9041, 0.1446, 0.8874], ["O", 0.1524, 0.2596, 0.4553], ["O", 0.7067, 0.4387, 0.551], ["O", 0.4013, 0.8225, 0.7204], ["O", 0.5976, 0.8612, 0.2359], ["Ho", 0.0704, 0.1042, 0.6399], ["Ho", 0.6712, 0.2354, 0.5167], ["Ho", 0.0741, 0.0595, 0.4037], ["O", 0.2416, 0.5583, 0.6591], ["O", 0.2235, 0.9984, 0.4374], ["Ho", 0.4376, 0.1213, 0.4101], ["Ho", 0.5236, 0.3124, 0.297], ["Ho", 0.2964, 0.5766, 0.5156], ["O", 0.7244, 0.7528, 0.5396], ["O", 0.2968, 0.5906, 0.2544], ["Ho", 0.5116, 0.6575, 0.29], ["O", 0.1383, 0.9654, 0.8052], ["O", 0.4068, 0.4596, 0.4898], ["Ho", 0.9849, 0.2666, 0.4999], ["Ho", 0.7783, 0.7844, 0.4365], ["Ho", 0.6975, 0.0375, 0.398], ["O", 0.1055, 0.2491, 0.5701], ["O", 0.206, 0.2353, 0.348], ["O", 0.7561, 0.0982, 0.3064], ["O", 0.3978, 0.7867, 0.5398], ["O", 0.1144, 0.7113, 0.7309], ["O", 0.7191, 0.9056, 0.8176], ["O", 0.4886, 0.9743, 0.4457], ["Ho", 0.2114, 0.1622, 0.7648], ["Ho", 0.6909, 0.0553, 0.8555], ["O", 0.5024, 0.336, 0.3878], ["O", 0.1749, 0.0146, 0.688], ["Ho", 0.2731, 0.2278, 0.5251], ["O", 0.463, 0.5986, 0.7363], ["O", 0.9455, 0.8808, 0.6218], ["H", 0.2876, 0.6039, 0.2167], ["H", 0.0442, 0.0729, 0.2165], ["H", 0.282, 0.8281, 0.2151], ["H", 0.6064, 0.8479, 0.1983], ["H", 0.2017, 0.685, 0.847], ["H", 0.2534, 0.3093, 0.8688], ["H", 0.9673, 0.5741, 0.8872], ["H", 0.942, 0.1019, 0.9088]]}, "structure_after_r2scan": {"lattice_angstrom": [[11.424, 0.0, 0.0], [-5.712, 9.894, 0.0], [0.0, 0.0, 24.807]], "sites_fractional": [["W", 0.2288, 0.654, 0.0562], ["Se", 0.8964, 0.3247, 0.9897], ["Se", 0.8954, 0.3205, 0.1244], ["W", 0.3962, 0.9874, 0.0562], ["Se", 0.0619, 0.6547, 0.9896], ["Se", 0.064, 0.6556, 0.1248], ["W", 0.232, 0.1542, 0.0569], ["Se", 0.896, 0.8197, 0.9892], ["Se", 0.8964, 0.8215, 0.1245], ["W", 0.3962, 0.487, 0.0565], ["Se", 0.0665, 0.1545, 0.9902], ["Se", 0.0637, 0.1542, 0.123], ["W", 0.5615, 0.8195, 0.0564], ["Se", 0.2285, 0.4867, 0.9888], ["Se", 0.2286, 0.4865, 0.1233], ["W", 0.5633, 0.3205, 0.057], ["Se", 0.2294, 0.9871, 0.989], ["Se", 0.2307, 0.9879, 0.1244], ["W", 0.7293, 0.6544, 0.0572], ["Se", 0.3974, 0.3208, 0.9893], ["Se", 0.3973, 0.3213, 0.1245], ["W", 0.8971, 0.9869, 0.0559], ["Se", 0.5629, 0.6536, 0.9893], ["Se", 0.5616, 0.6535, 0.1244], ["W", 0.7293, 0.1556, 0.0562], ["Se", 0.3956, 0.8204, 0.9886], ["Se", 0.3954, 0.8205, 0.1232], ["W", 0.8963, 0.489, 0.0577], ["Se", 0.5625, 0.1543, 0.9886], ["Se", 0.5624, 0.153, 0.1243], ["W", 0.0631, 0.8216, 0.057], ["Se", 0.73, 0.4882, 0.9899], ["Se", 0.7288, 0.4874, 0.125], ["W", 0.0616, 0.3206, 0.0562], ["Se", 0.7281, 0.9865, 0.9894], ["Se", 0.7312, 0.989, 0.1226], ["O", 0.0041, 0.0894, 0.7372], ["O", 0.5243, 0.8623, 0.3384], ["O", 0.4483, 0.196, 0.4962], ["Ho", 0.1014, 0.5992, 0.316], ["O", 0.4341, 0.6068, 0.5908], ["O", 0.8018, 0.3063, 0.5856], ["O", 0.6504, 0.2239, 0.3861], ["O", 0.8443, 0.6798, 0.7755], ["Ho", 0.7275, 0.4513, 0.4077], ["Ho", 0.3964, 0.7698, 0.631], ["O", 0.9749, 0.535, 0.8498], ["Ho", 0.7209, 0.423, 0.6402], ["O", 0.2553, 0.2456, 0.6835], ["O", 0.3142, 0.9068, 0.6269], ["O", 0.8351, 0.9787, 0.3797], ["Ho", 0.8394, 0.6754, 0.3194], ["O", 0.004, 0.3839, 0.297], ["Ho", 0.3555, 0.1226, 0.6514], ["O", 0.5524, 0.0567, 0.5621], ["O", 0.2, 0.6597, 0.4546], ["Ho", 0.0836, 0.7597, 0.4257], ["O", 0.3949, 0.4297, 0.2777], ["Ho", 0.9147, 0.5346, 0.7594], ["O", 0.6212, 0.896, 0.6206], ["O", 0.7567, 0.1095, 0.4873], ["O", 0.0062, 0.1082, 0.2573], ["Ho", 0.3324, 0.4025, 0.4046], ["O", 0.1151, 0.7795, 0.5453], ["Ho", 0.0062, 0.4151, 0.6295], ["O", 0.0656, 0.4214, 0.77], ["O", 0.9409, 0.0039, 0.481], ["O", 0.2322, 0.8013, 0.3559], ["O", 0.3861, 0.1202, 0.7476], ["O", 0.0147, 0.8731, 0.3596], ["O", 0.6026, 0.2177, 0.2554], ["Ho", 0.7924, 0.9597, 0.2944], ["O", 0.8336, 0.4038, 0.4696], ["Ho", 0.3858, 0.7686, 0.406], ["O", 0.3407, 0.5744, 0.3635], ["O", 0.9099, 0.7204, 0.4788], ["Ho", 0.166, 0.3356, 0.2836], ["O", 0.858, 0.3675, 0.6979], ["Ho", 0.2484, 0.8923, 0.7621], ["O", 0.7146, 0.6333, 0.394], ["O", 0.5749, 0.2074, 0.6624], ["Ho", 0.5076, 0.0077, 0.2806], ["O", 0.6327, 0.5686, 0.6511], ["O", 0.9392, 0.5741, 0.6221], ["O", 0.5868, 0.823, 0.4449], ["O", 0.374, 0.0886, 0.3226], ["O", 0.0282, 0.7095, 0.2718], ["O", 0.7275, 0.8092, 0.7185], ["O", 0.7105, 0.4521, 0.3152], ["Ho", 0.0181, 0.3661, 0.8508], ["Ho", 0.3702, 0.4568, 0.6554], ["Ho", 0.0184, 0.9042, 0.5314], ["Ho", 0.9049, 0.8907, 0.7792], ["O", 0.8178, 0.2472, 0.8152], ["Ho", 0.6045, 0.2011, 0.7514], ["O", 0.5468, 0.0164, 0.8097], ["Ho", 0.6036, 0.9059, 0.5256], ["O", 0.9259, 0.1914, 0.6495], ["Ho", 0.7817, 0.3038, 0.3061], ["Ho", 0.0919, 0.795, 0.6405], ["Ho", 0.1756, 0.9127, 0.3014], ["Ho", 0.5953, 0.8877, 0.7537], ["O", 0.6946, 0.0803, 0.7185], ["O", 0.6796, 0.422, 0.7404], ["O", 0.3113, 0.9068, 0.2351], ["Ho", 0.5575, 0.534, 0.5474], ["Ho", 0.3345, 0.952, 0.5336], ["Ho", 0.9289, 0.5585, 0.5308], ["O", 0.066, 0.4523, 0.5433], ["O", 0.9433, 0.5813, 0.3732], ["O", 0.2177, 0.0531, 0.5755], ["Ho", 0.6406, 0.5889, 0.7395], ["O", 0.7061, 0.7442, 0.2859], ["Ho", 0.6962, 0.1191, 0.6319], ["Ho", 0.9086, 0.2169, 0.7359], ["O", 0.1706, 0.2829, 0.8339], ["Ho", 0.7274, 0.785, 0.6283], ["O", 0.4202, 0.3441, 0.594], ["Ho", 0.2545, 0.602, 0.7447], ["O", 0.2539, 0.7281, 0.8164], ["O", 0.9235, 0.175, 0.8994], ["O", 0.1522, 0.2631, 0.4579], ["O", 0.7026, 0.4618, 0.5509], ["O", 0.3971, 0.8108, 0.7193], ["O", 0.5745, 0.869, 0.2376], ["Ho", 0.0597, 0.0988, 0.6459], ["Ho", 0.6637, 0.2471, 0.5158], ["Ho", 0.0561, 0.0645, 0.4059], ["O", 0.2244, 0.5435, 0.6584], ["O", 0.1906, 0.9912, 0.4519], ["Ho", 0.4157, 0.1209, 0.4131], ["Ho", 0.4957, 0.3134, 0.3005], ["Ho", 0.2726, 0.5745, 0.5188], ["O", 0.6994, 0.7621, 0.5371], ["O", 0.2673, 0.592, 0.2583], ["Ho", 0.4828, 0.6624, 0.2935], ["O", 0.1193, 0.96, 0.8035], ["O", 0.3922, 0.4731, 0.4896], ["Ho", 0.9808, 0.2311, 0.5078], ["Ho", 0.7658, 0.7996, 0.4451], ["Ho", 0.6751, 0.0388, 0.4027], ["O", 0.1023, 0.218, 0.5701], ["O", 0.1794, 0.2386, 0.3517], ["O", 0.7258, 0.0979, 0.3121], ["O", 0.3845, 0.786, 0.541], ["O", 0.102, 0.6956, 0.7205], ["O", 0.7549, 0.9356, 0.8202], ["O", 0.4651, 0.9741, 0.4452], ["Ho", 0.2112, 0.1566, 0.7658], ["Ho", 0.7095, 0.0659, 0.8616], ["O", 0.4783, 0.3365, 0.3885], ["O", 0.1567, 0.9737, 0.6928], ["Ho", 0.2848, 0.2381, 0.5273], ["O", 0.431, 0.5614, 0.7361], ["O", 0.9436, 0.8806, 0.6159], ["H", 0.2573, 0.6039, 0.2205], ["H", 0.0081, 0.0928, 0.2192], ["H", 0.2649, 0.819, 0.2187], ["H", 0.583, 0.8589, 0.1996], ["H", 0.1767, 0.6878, 0.8403], ["H", 0.2003, 0.2625, 0.8672], ["H", 0.9449, 0.5812, 0.8736], ["H", 0.9643, 0.1205, 0.8923]]}, "definitions": "The barrier for holes is the channel's valence edge less the insulator's, and that for electrons is the insulator's conduction edge less the channel's. By our own rule, the glass's valence edge passes over one filled level for every 20 anions, which in oxides usually puts it 0.2 to 0.7 eV under the highest, and with nitrogen can put it further. Its conduction edge passes over up to as many empty levels that are spread over fewer than ten atoms.", "run_times": ["r²SCAN and HSE06 on the channel in our DFT code, 2 runs (3 to 12 atoms): 24 to 45 s each on 16 vCPUs (AMD EPYC, Intel Xeon).", "melt, quench and vibrations of the glass with PET-MAD, 6 runs (95 atoms): 888 to 1,069 s each on 4 vCPUs (Intel Xeon).", "r²SCAN relaxation of the glass in our DFT code, 6 runs (95 atoms): 86 to 418 s each on 16 vCPUs (AMD EPYC).", "levels of the glass in our DFT code, once with HSE06 and twice with dielectric-dependent PBE0, 6 runs (95 atoms): 182 to 625 s each on 16 vCPUs (AMD EPYC, Intel Xeon).", "melt and quench of the film with PET-MAD, 16 runs (127 atoms): 2,087 to 2,541 s each on 4 vCPUs (AMD EPYC).", "relaxation of the sheet on the film with PET-MAD and D3, 16 runs (163 atoms): 475 to 734 s each on 4 vCPUs (AMD EPYC).", "r²SCAN+rVV10 relaxation of the stack in our DFT code, 16 runs (163 atoms): 100 to 213 s each on 16 vCPUs (AMD EPYC, Intel Xeon)."]}